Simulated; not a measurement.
{"material": "P4/nmm ZrSiS(001) on P6/mmm TiB₂(0001)", "family": "joints between two conductors", "design": {"substrate": "TiB2", "film": "ZrSiS", "fit": 1}, "method": "One abrupt interface between two stoichiometric slabs in vacuum, at 0 K, with the film strained to the substrate. Indices are on the axes of each space group's standard setting. Each crystal was relaxed beforehand in r²SCAN+rVV10 in VASP. The learned potential PET-MAD ranked its faces and endings, and with D3 chose the arrangement, and but for magnetic metals and some other magnets set the film's thinning and inner displacements and each slab's far face, which DFT holds as they are. r²SCAN+rVV10 in our DFT code (PAW, 480 eV, dipole correction) relaxed up to 6 Å on each side of the interface, and the same atoms of each slab alone, for up to three pairs of endings. The values are those of the pair with the highest work of separation less the cost of its two cuts, which is the potential's less what the bare slabs gain in DFT.", "check_against_measurements": {"summary": "The works were compared with published values for 30 pairs. The 6 pairs of solid elements, whose values rest on estimated surface energies, were 0.27 J/m² off (root mean square), but the 24 of a metal on a carbide, nitride or boride, mostly measured as liquid drops and then raised by 28% (the median by which the solid metals' calculated surface energies exceed their liquids' measured surface tensions), were 1.3 J/m² too high on average, and their differences hardly beat predicting none (1.15 against 1.26 J/m²). The work functions of 41 faces, nearly all of elements, were 0.31 eV off, and 0.11 eV too low on average. Works between other compounds, and the distance, are unchecked. About a fifth of the library was added after this comparison: most of its magnets, ordered alloys and semimetals, every crystal of over 24 atoms, and those with Pr, Nd or a noble gas.", "properties": {"work of separation": {"bar": "missed, with an error in a change of 1.18 J/m², against a bar of 0.45 and 1.44 for predicting no change", "least_change_taken_as_resolved": "1.45 J/m²"}, "contact potential": {"bar": "missed, with an error in a change of 0.41 eV, against a bar of 0.30 and 0.82 for predicting no change", "least_change_taken_as_resolved": "0.45 eV"}}}, "warnings": ["Nothing tests how far the two crystals would react in time, or whether this interface could be grown. Other faces, endings or oxygen contents can give very different values."], "caution": "Some of these results are doubtful; see the notes after them.", "substrate": {"formula": "TiB2", "space_group": "P6/mmm", "lattice_lengths_A": [3.026, 3.026, 3.219], "face": "(0001)", "cells_in_the_ending": 1, "outer_planes_before_relaxing": "Ti, B₂ at 1.6 Å", "on_the_relaxed_bare_face": "each element's outermost atom lies at a depth of 0.0 Å for Ti and 1.5 Å for B", "bare_work_function_eV": 4.88}, "film": {"formula": "ZrSiS", "space_group": "P4/nmm", "lattice_lengths_A": [3.544, 3.544, 8.116], "face": "(001)", "cells_in_the_ending": 1, "outer_planes_before_relaxing": "S, Zr at 0.9 Å", "on_the_relaxed_bare_face": "each element's outermost atom lies at a depth of 0.0 Å for S, 1.0 Å for Zr and 3.1 Å for Si", "note": "The lattice lengths are the unstrained crystal's, and the bare levels the strained film's.", "bare_work_function_eV": 4.9}, "fit": "3 cells of ZrSiS(001) on 5 of TiB₂(0001), with [110] along [1-100], in 39.7 Å² and 96 atoms; the film is strained by +4.6% and +0.7% in the plane and −1.5% along its normal", "values": {"work_of_separation_J_per_m2": 3.43, "shortest_distance_across_A": 2.39, "contact_potential_eV": 0.02}, "standard_errors": {}, "definitions": {"work_of_separation_J_per_m2": "The energy to part the interface into two relaxed slabs, with the film still strained.", "shortest_distance_across_A": "The shortest distance between an atom of the substrate and one of the film.", "contact_potential_eV": "The film's work function less the substrate's, on the bare faces that join."}, "search": ["the learned potential PET-MAD, with D3's dispersion, relaxed 32 placings of 2 pairs of endings, and has a work of separation of 3.89 J/m² for this one", "TiB₂ ends, before relaxing and in one cell of its face, in Ti, B₂ at 1.6 Å", "ZrSiS ends, before relaxing and in one cell of its face, in S, Zr at 0.9 Å"], "other_endings": [], "bonding": "shortest distance across 2.39 Å (S–Ti, the film's atom first); contacts within 1.17 times their covalent radii and 0.7 Å of both atoms' shortest: S–Ti 20.2 per nm² at 2.39–2.87 Å", "structure": {"cell_A": [[0.0, 5.242, 0.0], [-7.566, -2.621, 0.0], [0.0, 0.0, 40.32]], "symbols": "B B Ti B B Ti B B Ti B B Ti B B Ti B B Ti B B Ti B B Ti B B Ti B B Ti B B Ti B B Ti B B Ti B B Ti B B Ti B B Ti B B Ti B B Ti B B Ti B B Ti S Zr Si Si Zr S S Zr Si Si Zr S S Zr Si Si Zr S S Zr Si Si Zr S S Zr Si Si Zr S S Zr Si Si Zr S", "substrate_atoms": 60, "positions_from_the_learned_potential_A": [[-6.05, 1.74, 6.64], [-4.54, 0.87, 6.64], [-6.05, -0.0, 8.13], [-6.05, 1.75, 9.77], [-4.54, 0.87, 9.77], [-6.05, -0.0, 11.37], [-6.05, 1.75, 12.98], [-4.54, 0.87, 12.98], [-6.05, 0.0, 14.59], [-6.06, 1.75, 16.18], [-4.54, 0.88, 16.16], [-5.99, 0.01, 17.73], [-3.03, 1.74, 6.64], [-1.52, 0.87, 6.64], [-3.03, -0.0, 8.13], [-3.03, 1.75, 9.77], [-1.51, 0.87, 9.77], [-3.03, -0.0, 11.37], [-3.03, 1.75, 12.98], [-1.51, 0.87, 12.98], [-3.03, 0.0, 14.58], [-3.03, 1.74, 16.18], [-1.52, 0.86, 16.17], [-3.02, -0.0, 17.75], [-4.54, -0.88, 6.64], [-3.03, 3.49, 6.64], [-4.54, 2.62, 8.13], [-4.54, -0.87, 9.77], [-3.03, 3.49, 9.77], [-4.54, 2.62, 11.37], [-4.54, -0.87, 12.98], [-3.03, 3.49, 12.98], [-4.54, 2.62, 14.59], [-4.54, -0.86, 16.17], [-3.02, 3.5, 16.18], [-4.56, 2.63, 17.67], [-0.0, 1.74, 6.64], [-6.06, -1.75, 6.64], [-0.0, 5.24, 8.13], [-0.0, 1.75, 9.77], [-6.05, -1.75, 9.77], [0.0, 0.0, 11.37], [-0.0, 1.75, 12.98], [-6.05, -1.75, 12.98], [-7.57, 2.62, 14.59], [-7.56, -0.88, 16.18], [-6.06, -1.74, 16.18], [-0.06, -0.01, 17.74], [-1.51, 4.37, 6.64], [-0.0, 3.49, 6.64], [-1.51, 2.62, 8.13], [-1.51, 4.37, 9.77], [-0.0, 3.49, 9.77], [-1.51, 2.62, 11.37], [-1.51, 4.37, 12.98], [-0.0, 3.49, 12.98], [-1.51, 2.62, 14.59], [-1.51, 4.36, 16.16], [-7.56, 0.87, 16.18], [-1.49, 2.62, 17.66], [-4.26, -1.32, 33.68], [-1.74, 3.92, 32.78], [-3.0, 2.61, 30.63], [-3.0, -0.01, 30.63], [-4.26, -1.32, 28.49], [-1.74, 3.92, 27.64], [-4.26, -1.32, 25.69], [-1.74, 3.92, 24.83], [-3.0, 2.62, 22.69], [-3.0, -0.01, 22.69], [-4.26, -1.31, 20.56], [-1.71, 4.02, 19.59], [-1.74, 1.3, 33.68], [-6.78, -1.32, 32.78], [-0.48, -0.01, 30.63], [-0.48, 2.61, 30.63], [-1.74, 1.3, 28.49], [-6.78, -1.32, 27.64], [-1.74, 1.3, 25.69], [-6.78, -1.32, 24.83], [-0.48, -0.0, 22.69], [-0.48, 2.61, 22.69], [-1.74, 1.3, 20.56], [-6.78, -1.32, 19.64], [-6.78, 1.3, 33.68], [-4.26, 1.3, 32.78], [-5.52, -0.01, 30.63], [-5.52, 2.61, 30.63], [-6.78, 1.3, 28.49], [-4.26, 1.3, 27.64], [-6.78, 1.3, 25.69], [-4.26, 1.3, 24.83], [-5.53, -0.01, 22.69], [-5.52, 2.61, 22.69], [-6.79, 1.31, 20.57], [-4.3, 1.21, 19.59]], "relaxed_positions_A": [[-6.05, 1.74, 6.64], [-4.54, 0.87, 6.64], [-6.05, -0.0, 8.13], [-6.05, 1.75, 9.77], [-4.54, 0.87, 9.77], [-6.05, 0.0, 11.37], [-6.05, 1.75, 12.98], [-4.54, 0.87, 12.98], [-6.05, -0.0, 14.59], [-6.06, 1.75, 16.2], [-4.54, 0.88, 16.18], [-6.0, 0.01, 17.75], [-3.03, 1.74, 6.64], [-1.52, 0.87, 6.64], [-3.03, -0.0, 8.13], [-3.03, 1.75, 9.77], [-1.51, 0.87, 9.77], [-3.03, 0.0, 11.37], [-3.03, 1.75, 12.98], [-1.51, 0.87, 12.98], [-3.03, -0.0, 14.59], [-3.03, 1.74, 16.21], [-1.52, 0.87, 16.2], [-3.02, -0.0, 17.79], [-4.54, -0.88, 6.64], [-3.03, 3.49, 6.64], [-4.54, 2.62, 8.13], [-4.54, -0.87, 9.77], [-3.03, 3.49, 9.77], [-4.54, 2.62, 11.37], [-4.54, -0.87, 12.98], [-3.03, 3.49, 12.98], [-4.54, 2.62, 14.59], [-4.54, -0.87, 16.2], [-3.03, 3.5, 16.21], [-4.58, 2.62, 17.71], [-0.0, 1.74, 6.64], [-6.06, -1.75, 6.64], [-0.0, 5.24, 8.13], [-0.0, 1.75, 9.77], [-6.05, -1.75, 9.77], [0.0, 0.0, 11.37], [0.0, 1.75, 12.98], [-6.05, -1.75, 12.98], [-7.57, 2.62, 14.59], [-7.56, -0.88, 16.2], [-6.06, -1.74, 16.19], [-0.05, -0.01, 17.75], [-1.51, 4.37, 6.64], [-0.0, 3.49, 6.64], [-1.51, 2.62, 8.13], [-1.51, 4.37, 9.77], [-0.0, 3.49, 9.77], [-1.51, 2.62, 11.37], [-1.51, 4.37, 12.98], [0.0, 3.49, 12.98], [-1.51, 2.62, 14.59], [-1.52, 4.36, 16.18], [-7.56, 0.87, 16.2], [-1.48, 2.62, 17.71], [-4.26, -1.31, 33.81], [-1.74, 3.93, 32.9], [-3.0, 2.62, 30.76], [-3.0, -0.0, 30.76], [-4.26, -1.31, 28.62], [-1.74, 3.93, 27.77], [-4.26, -1.31, 25.81], [-1.74, 3.93, 24.96], [-3.0, 2.62, 22.8], [-3.0, -0.0, 22.78], [-4.27, -1.3, 20.67], [-1.73, 3.98, 19.66], [-1.74, 1.31, 33.81], [-6.79, -1.31, 32.9], [-0.48, -0.0, 30.76], [-0.48, 2.62, 30.76], [-1.74, 1.31, 28.62], [-6.78, -1.31, 27.77], [-1.74, 1.31, 25.81], [-6.79, -1.31, 24.96], [-0.48, 0.0, 22.79], [-0.48, 2.62, 22.79], [-1.74, 1.3, 20.67], [-6.79, -1.31, 19.67], [-6.79, 1.31, 33.81], [-4.26, 1.31, 32.9], [-5.52, -0.0, 30.76], [-5.52, 2.62, 30.76], [-6.78, 1.31, 28.62], [-4.26, 1.31, 27.77], [-6.79, 1.31, 25.81], [-4.26, 1.31, 24.96], [-5.53, -0.01, 22.79], [-5.52, 2.62, 22.79], [-6.79, 1.31, 20.66], [-4.27, 1.27, 19.66]], "largest_force_eV_per_A": 0.035}, "notes_on_the_results": {"warnings": ["ZrSiS has few states at its Fermi level, which its faces, strain or doping can therefore move, and it's calculated without spin–orbit coupling."]}, "run_times": ["structure search with the learned potential PET-MAD and D3 (96 atoms): 120 s on 16 vCPUs (AMD EPYC).", "r²SCAN+rVV10 relaxation of a slab in our DFT code, 3 runs (36 to 96 atoms): 65 to 300 s each on 16 vCPUs (Intel Xeon).", "r²SCAN+rVV10 single point of a slab in our DFT code (96 atoms): 181 s on 60 vCPUs (Intel Xeon).", "r²SCAN+rVV10 single point of a slab in our DFT code, 2 runs (36 to 60 atoms): 106 to 118 s each on 16 vCPUs (Intel Xeon)."]}